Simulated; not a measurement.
{"formula": "Ca3Cr2O7", "space_group": "Cmc2_1", "property": "phonon spectrum", "method": {"name": "harmonic phonons by finite displacements in r²SCAN+U", "program": "The DFT code for the forces and phonopy 4.13 for the interpolation, with our own scripts for the force constants and sums", "known_error": "In our tests of r²SCAN on magnetic insulators, mostly with a U, the highest optical frequency at Γ, without any longitudinal shift, was typically 1% from the measured one and at worst 35% (17 crystals), and the entropy, which lacks the spins' part, up to 22% too low (4)."}, "notes": ["The force constants are from frozen waves at 6 distinct wavevectors, on a superlattice that is at least 10 Å across.", "The LO–TO splitting is from Born charges and ε∞ found by perturbation theory with PBEsol+U, on the crystal as relaxed in PBEsol+U, with a U of 2.8 eV on Cr, so the longitudinal modes and the highest frequency are less sure than the rest.", "The sums over the modes are given whether or not the crystal survives to each temperature, and leave out anharmonicity, thermal expansion and the spins' part.", "An instability between the calculated wavevectors could be missed, as could a weak one to a uniform strain.", "The Debye temperature is that of a Debye spectrum with the same mean frequency, and can lie far from the usual one, which rests on the sound waves.", "The dispersion's lines are in the reciprocal axes of the conventional cell, and run from Γ up to the wave that doubles the primitive cell. A point with * is interpolated, which is least sure for the lowest branches, and can make a real mode imaginary. At ζ = 0 the longitudinal modes have their shift for that direction.", "Wavevectors q are in the reciprocal axes of the conventional cell.", "The remaining notes are on the crystal's structure and ground state.", "r²SCAN+U can choose the wrong magnetic order, or give one to a crystal that really has none."], "structure": {"cell": {"a": 19.051, "b": 5.35, "c": 5.308}, "sites": [["Ca", "4a", 0, 0.2449, 0], ["Ca", "8b", 0.1848, 0.2392, 0.0516], ["Cr", "8b", 0.0986, 0.2518, 0.5296], ["O", "4a", 0, 0.309, 0.5359], ["O", "8b", 0.0858, 0.036, 0.2531], ["O", "8b", 0.1084, 0.4639, 0.805], ["O", "8b", 0.1964, 0.201, 0.5179]], "relaxed_in": "r²SCAN+U (U = 1 eV on Cr)", "starting_structure": "a calculated one from the Materials Project"}, "values": {"has_imaginary_modes": false, "highest_frequency_cm-1": 800, "optical_frequencies_at_gamma_cm-1": [113, 116, 116, 126, 139, 152, 154, 154, 157, 163, 164, 189, 192, 193, 211, 214, 215, 215, 228, 228, 233, 235, 240, 249, 270, 274, 277, 287, 291, 291, 292, 302, 308, 316, 323, 327, 331, 342, 355, 363, 364, 366, 387, 393, 395, 407, 449, 449, 453, 461, 469, 478, 480, 489, 502, 512, 530, 530, 532, 548, 555, 569, 573, 619, 625, 662, 692, 769, 800], "frequencies_at_zone_boundary_cm-1": {"q = (1/2, 1/2, 0)": [66, 92, 106, 113, 122, 127, 128, 140, 146, 149, 156, 157, 176, 177, 181, 186, 198, 200, 208, 211, 218, 231, 234, 241, 251, 251, 252, 255, 263, 268, 282, 297, 300, 300, 318, 333, 341, 344, 349, 356, 357, 362, 376, 376, 390, 399, 400, 410, 420, 421, 434, 439, 465, 466, 484, 486, 507, 514, 525, 529, 540, 550, 580, 583, 594, 599, 615, 617, 751, 763, 769, 779], "q = (1, 0, 0)": [68, 68, 83, 84, 113, 115, 126, 140, 146, 154, 163, 164, 165, 168, 169, 188, 197, 204, 206, 211, 214, 223, 225, 227, 242, 248, 255, 259, 264, 267, 270, 296, 301, 303, 303, 313, 321, 323, 331, 339, 346, 357, 361, 368, 370, 397, 398, 398, 443, 448, 457, 465, 465, 478, 479, 485, 486, 513, 518, 526, 531, 546, 555, 570, 573, 613, 628, 656, 698, 708, 770, 800], "q = (1/2, 1/2, 1/2)": [96, 96, 102, 102, 119, 119, 135, 135, 154, 154, 161, 161, 172, 172, 189, 189, 206, 206, 210, 210, 224, 224, 239, 239, 257, 257, 269, 269, 289, 289, 295, 295, 303, 303, 322, 322, 328, 328, 332, 332, 355, 355, 362, 362, 373, 373, 386, 386, 423, 423, 451, 451, 477, 477, 491, 491, 518, 518, 532, 532, 546, 546, 561, 561, 572, 572, 577, 577, 743, 743, 764, 764], "q = (0, 0, 1/2)": [101, 101, 118, 118, 122, 122, 139, 139, 151, 151, 157, 157, 181, 181, 197, 197, 205, 205, 206, 206, 229, 229, 248, 248, 260, 260, 276, 276, 277, 277, 292, 292, 300, 300, 312, 312, 327, 327, 347, 347, 357, 357, 372, 372, 390, 390, 406, 406, 423, 423, 439, 439, 457, 457, 479, 479, 508, 508, 517, 517, 546, 546, 584, 584, 604, 604, 620, 620, 760, 760, 770, 770], "q = (1, 0, 1/2)": [102, 102, 122, 122, 132, 132, 133, 133, 141, 141, 164, 164, 181, 181, 195, 195, 208, 208, 222, 222, 225, 225, 248, 248, 254, 254, 264, 264, 272, 272, 282, 282, 287, 287, 319, 319, 339, 339, 345, 345, 360, 360, 376, 376, 398, 398, 412, 412, 417, 417, 441, 441, 465, 465, 473, 473, 499, 499, 536, 536, 543, 543, 576, 576, 610, 610, 612, 612, 762, 762, 770, 770]}, "dispersion_cm-1": {"(ζ, 0, 0)": {"ζ = 0": [0, 0, 0, 113, 116, 116, 126, 139, 151, 154, 155, 157, 163, 164, 189, 192, 193, 211, 214, 215, 219, 227, 229, 233, 235, 240, 249, 270, 274, 287, 289, 291, 292, 295, 302, 308, 316, 323, 327, 331, 342, 363, 364, 364, 366, 393, 395, 400, 449, 449, 453, 461, 469, 478, 480, 486, 489, 502, 512, 530, 532, 547, 555, 569, 573, 619, 625, 662, 680, 694, 769, 800], "ζ = 1/2*": [39, 40, 68, 101, 104, 120, 125, 145, 147, 155, 156, 160, 162, 171, 184, 189, 192, 207, 209, 216, 217, 222, 228, 235, 240, 243, 251, 258, 270, 273, 285, 293, 297, 299, 304, 310, 318, 322, 330, 335, 344, 359, 362, 368, 368, 395, 396, 399, 444, 451, 455, 464, 468, 478, 479, 486, 487, 509, 515, 528, 531, 546, 555, 570, 573, 616, 627, 658, 689, 703, 769, 800], "ζ = 1": [68, 68, 83, 84, 113, 115, 126, 140, 146, 154, 163, 164, 165, 168, 169, 188, 197, 204, 206, 211, 214, 223, 225, 227, 242, 248, 255, 259, 264, 267, 270, 296, 301, 303, 303, 313, 321, 323, 331, 339, 346, 357, 361, 368, 370, 397, 398, 398, 443, 448, 457, 465, 465, 478, 479, 485, 486, 513, 518, 526, 531, 546, 555, 570, 573, 613, 628, 656, 698, 708, 770, 800]}, "(0, ζ, 0)": {"ζ = 0": [0, 0, 0, 113, 116, 116, 126, 139, 151, 154, 155, 157, 164, 179, 189, 192, 193, 211, 214, 215, 218, 228, 231, 233, 235, 240, 249, 270, 274, 277, 287, 291, 292, 296, 302, 315, 316, 323, 331, 342, 353, 355, 364, 366, 374, 387, 395, 407, 448, 449, 453, 461, 469, 473, 478, 482, 498, 502, 512, 530, 530, 532, 548, 555, 569, 619, 625, 662, 692, 701, 770, 800], "ζ = 1/2*": [64, 94, 110, 111, 121, 123, 128, 138, 143, 151, 157, 165, 172, 175, 184, 186, 193, 205, 206, 214, 215, 230, 233, 237, 248, 253, 256, 258, 262, 270, 283, 294, 299, 300, 315, 334, 340, 344, 347, 355, 358, 366, 376, 377, 388, 398, 401, 409, 421, 425, 430, 440, 461, 471, 484, 486, 506, 516, 524, 527, 542, 550, 578, 585, 594, 600, 615, 617, 751, 763, 769, 779], "ζ = 1": [68, 68, 83, 84, 113, 115, 126, 140, 146, 154, 163, 164, 165, 168, 169, 188, 197, 204, 206, 211, 214, 223, 225, 227, 242, 248, 255, 259, 264, 267, 270, 296, 301, 303, 303, 313, 321, 323, 331, 339, 346, 357, 361, 368, 370, 397, 398, 398, 443, 448, 457, 465, 465, 478, 479, 485, 486, 513, 518, 526, 531, 546, 555, 570, 573, 613, 628, 656, 698, 708, 770, 800]}, "(0, 0, ζ)": {"ζ = 0": [0, 0, 0, 113, 116, 116, 126, 139, 152, 154, 155, 157, 163, 164, 189, 193, 211, 212, 215, 215, 227, 228, 228, 235, 240, 241, 249, 270, 277, 281, 287, 291, 291, 297, 308, 316, 318, 323, 327, 332, 342, 355, 363, 366, 387, 393, 395, 407, 449, 449, 452, 456, 461, 469, 480, 489, 491, 502, 512, 530, 530, 532, 548, 555, 573, 619, 622, 659, 692, 708, 769, 800], "ζ = 1/4*": [71, 73, 98, 112, 115, 131, 134, 139, 151, 152, 154, 166, 169, 172, 186, 186, 192, 214, 216, 217, 219, 232, 238, 240, 254, 259, 267, 270, 273, 287, 294, 295, 295, 296, 304, 309, 313, 319, 339, 343, 355, 357, 365, 369, 388, 396, 408, 419, 425, 427, 439, 452, 457, 471, 474, 484, 503, 510, 511, 521, 535, 552, 553, 570, 587, 613, 622, 643, 719, 731, 770, 796], "ζ = 1/2": [101, 101, 118, 118, 122, 122, 139, 139, 151, 151, 157, 157, 181, 181, 197, 197, 205, 205, 206, 206, 229, 229, 248, 248, 260, 260, 276, 276, 277, 277, 292, 292, 300, 300, 312, 312, 327, 327, 347, 347, 357, 357, 372, 372, 390, 390, 406, 406, 423, 423, 439, 439, 457, 457, 479, 479, 508, 508, 517, 517, 546, 546, 584, 584, 604, 604, 620, 620, 760, 760, 770, 770]}}, "density_of_states": {"bin_width_cm-1": 50, "percent_of_modes": [0, 2, 10, 11, 11, 11, 10, 10, 7, 6, 8, 6, 3, 0, 2, 4, 0]}, "mean_frequency_cm-1": 349, "mean_frequency_by_element_cm-1": {"Ca": 208, "Cr": 325, "O": 416}, "debye_temperature_of_the_mean_frequency_K": 670, "widest_gap_cm-1": 18, "branch_groups": [{"branches": 68, "range_cm-1": [0, 662], "kinetic_energy_percent": {"O": 56, "Ca": 26, "Cr": 17}}, {"branches": 4, "range_cm-1": [680, 800], "kinetic_energy_percent": {"O": 93}}], "zero_point_energy_meV_per_atom": 64.9, "vibrational_free_energy_meV_per_atom": {"50 K": 65, "100 K": 64, "200 K": 56, "298 K": 40, "600 K": -44, "1000 K": -211}, "vibrational_entropy_J_per_K_mol_atoms": {"50 K": 0.7, "100 K": 3.8, "200 K": 11.7, "298 K": 18.6, "600 K": 33.8, "1000 K": 46.0}, "isochoric_heat_capacity_J_per_K_mol_atoms": {"50 K": 2.1, "100 K": 7.4, "200 K": 15.4, "298 K": 19.4, "600 K": 23.3, "1000 K": 24.3}, "isochoric_specific_heat_at_298_K_J_per_g_K": 0.692, "mean_on_site_force_constant_N_per_m": {"Ca": 122, "Cr": 385, "O": 192}, "rms_displacement_along_one_axis_at_298_K_Å": {"Ca": 0.085, "Cr": 0.059, "O": 0.083}, "rms_displacement_along_one_axis_at_0_K_Å": {"Ca": 0.049, "Cr": 0.036, "O": 0.057}, "rms_displacement_by_axis_at_298_K_Å": {"Ca": {"a": 0.073, "b": 0.09, "c": 0.092}, "Cr": {"a": 0.067, "b": 0.055, "c": 0.055}, "O": {"a": 0.082, "b": 0.082, "c": 0.085}}}, "ground_state": {"method": "r²SCAN+U", "program": "dft", "energy_above_hull_meV_per_atom": 35, "magnetic_order": "antiferromagnetic"}, "notes_on_the_results": {"notes": ["The optical frequencies at Γ are without the shift of the longitudinal modes, which takes none above the highest.", "The zone's boundary is listed only where a wave doubles the cell. The softest mode there has 45% of its kinetic energy on Ca, 35% on O and 20% on Cr. O moves furthest.", "The forces are those of its calculated antiferromagnetic order at 0 K.", "The remaining notes are on the crystal's structure and ground state.", "In our tests on oxides of tetravalent or pentavalent Cr, so narrow a gap in r²SCAN with a U was typically a quarter of HSE06's. So it may be several times too narrow, though the only one that we could set against measurement was too wide."]}, "run_times": {"this_property": ["r²SCAN+U single point, 168 runs (spin-polarised): from 65 s (24 atoms, 256 k-points) to 9.4 min (48 atoms, 128 k-points) on 16 vCPUs, summing to 11 h.", "PBEsol+U single point, 4 runs (24 atoms, spin-polarised): from 11 s (24 k-points, light settings) to 93 s (36 k-points) on 4 vCPUs, summing to 3.1 min.", "PBEsol+U single point, 2 runs (24 atoms, spin-polarised): 22 s (144 k-points) and 28 s (160 k-points) on 16 vCPUs (AMD EPYC).", "PBEsol+U search for the lowest filling of the orbitals, 2 runs (24 atoms, 15 k-points, spin-polarised, light settings): 51 s to 2.0 min each on 4 vCPUs (Intel Xeon).", "PBEsol+U relaxation (24 atoms, 64 k-points, spin-polarised, 8 steps): 32 s on 16 vCPUs (AMD EPYC).", "PBEsol+U single point with band energies, 2 runs (24 atoms, 144 k-points, spin-polarised): 27 s (bands at 64 k-points) and 58 s (bands at 150 k-points) on 16 vCPUs (AMD EPYC).", "PBEsol+U DFPT permittivity and Born charges with their ground state (24 atoms, 144 k-points, further k-points of its own for the field's response, spin-polarised): 3.0 min on 16 vCPUs (AMD EPYC).", "phonopy, phonon spectrum and thermal properties from given force constants (24 atoms): 6 s on 4 vCPUs (AMD EPYC).", "phonopy, phonon density of states from given force constants (24 atoms): 3 s on 4 vCPUs (AMD EPYC).", "phonopy, phonon dispersion from given force constants (24 atoms): 2 s on 4 vCPUs (AMD EPYC).", "Together these used 170 vCPU-hours."]}}